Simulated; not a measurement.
{"what": "The passage of one Br atom through monolayer 1H-WS₂ with no defect.", "series": ["Non-metal atoms through monolayer 1H-WS₂ with no defect (the atom changes)", "Br atoms through openings in monolayer 1H-WS₂ (the opening changes)", "Br atoms through sheets with no defect (the sheet changes)"], "method": "Plane-wave PAW DFT in VASP 6.6.1, with Gaussian smearing of 0.01 eV, and a correction of the energy for the cell's dipole. Structures, and every value that names no other method, are from r²SCAN+rVV10 on Γ alone, at its own lattice constant. Structures, paths and vibrations are on quicker settings (450 eV, coarser grids and softer datasets), and the values under energies are single points at 500 eV. At each minimum and top the next lower total moment was tried too. So was the next higher, if the free guest and the empty sheet have that much, if moments were opposed, or if the gap for turning a spin was under 1.2 eV. Where a low-lying state had two or more unpaired electrons on separate atoms, one start with those opposed was tried as well. The values of HSE06+D3(BJ), rev-vdW-DF2, RPBE+D3(0) are single points at those structures, from r²SCAN+rVV10's lowest spin state and any of another total within 0.4 eV, and not their own minima or saddles. D3 is added by the library dftd3, with no three-body term. Each value under energies includes the change that r²SCAN+rVV10 gave on a shifted 2×2 k-mesh. The periodic cell is neutral, with one guest, and the sheet free-standing, with no substrate or field. Spin is collinear, with no spin–orbit coupling. Energies are static, with no zero-point or thermal terms, except where they say so.", "search": "The learned potential PET-MAD-S 1.6 proposed the structures: it dropped the atom on up to ten spots of each face (or of one, where they're alike) and put it at 16 random places in the sheet, all within 2.4 Å of the cell's middle, and relaxed 10 ways through, of which 3 had their minima relaxed in DFT. The minima and tops given here were then relaxed in r²SCAN+rVV10, with every atom free and the cell fixed, by our own optimiser. A hop's images were roughly relaxed across it, each with a spring to its proposed place, and its saddle was then converged with no spring. A saddle's order was tested only in the guest's own vibrations. The atom was also dropped on any of the usual sites that those lacked in r²SCAN+rVV10 itself, and straight over the potential's best landing if that lay within the sheet and no other drop had reached it. The path is the lowest over all those hops, which may be joined through copies by symmetry. Hops that looked far lower than the highest weren't climbed. No path was tried on which the atom stays behind in place of one of the sheet's, or carries one away, so a lower route may exist.", "lab_check": "This kind missed its only measured barrier: r²SCAN+rVV10 gives 4.2 eV for H through flat graphene, four times the 1.0 eV that one lab infers for it (Sun et al., arXiv:1912.09220), perhaps of another process. H's binding to graphene is within 3% of a value inferred from its lifetime on graphite, and Si's bond in graphene's vacancy within 4% of its imaged length. Six of seven observed sites or moments are right. The exception is H on h-BN, which is seen on B in a thin film, and here rests unbonded. Nothing is checked for the chalcogenides, or for a barrier at a defect.", "known_errors": "The search can miss a lower path or minimum. Two random cases that were searched again, harder and from another seed, gave the same within 1 meV, which is too few to say how often. The cell's size is still untested for atoms. The other functionals are at the main one's lattice constant, so part of their spread is strain. In graphene and h-BN, RPBE gains about 0.8 eV for each Å by which the sheet's bonds lengthen in all, which can be most of a low barrier, and rev-vdW-DF2 a third of that. ", "definitions": "A minimum counts if the guest has pulled none of the sheet's atoms from its place, or else only where no other was found. A landing is the lowest such one that an atom dropped from that side relaxed into, which can lie within the sheet, or any lower one on the paths at over 2.1 Å from the middle on that side, if the way from there has the same top. A barrier is the path's top over that landing, so it leaves out the energy to get away again afterwards. The binding energy is the free atom's and the empty sheet's, less that of the deepest minimum that counts, which needn't lie on the path. A height is over the sheet's middle plane, as that lies about the atom.", "empty_sheet": {"cell": "W27S54", "lattice_constant_A": 3.175, "faces_are_alike": true, "widest_straight_channel_radius_to_the_nuclei_A": 1.83, "cell_moment_muB": 0, "gap_between_the_cells_levels_at_Γ_eV": {"r²SCAN+rVV10": 1.95, "HSE06+D3(BJ)": 2.32}}, "free_atom_moment_muB": {"r²SCAN+rVV10": 1.0, "HSE06+D3(BJ)": 1.0, "rev-vdW-DF2": 1.0, "RPBE+D3(0)": 1.0}, "outcome": "In r²SCAN+rVV10 the top lies 9.2 eV over the free atom, so a landed atom leaves the sheet more easily than it passes, unless leaving has as high a barrier, which wasn't calculated.", "energies": {"barrier_from_above_eV": {"r²SCAN+rVV10": 9.84, "HSE06+D3(BJ)": 9.4, "rev-vdW-DF2": 9.37, "RPBE+D3(0)": 9.96}, "binding_energy_eV": {"r²SCAN+rVV10": 0.68, "HSE06+D3(BJ)": 0.71, "rev-vdW-DF2": 0.81, "RPBE+D3(0)": 0.71}, "top_over_the_free_atom_eV": {"r²SCAN+rVV10": 9.15, "HSE06+D3(BJ)": 8.69, "rev-vdW-DF2": 8.56, "RPBE+D3(0)": 9.24}, "deepest_minimum_over_half_a_molecule_of_Br₂_eV": {"r²SCAN+rVV10": 0.47, "HSE06+D3(BJ)": 0.44, "rev-vdW-DF2": 0.43, "RPBE+D3(0)": 0.4}, "top_over_half_a_molecule_of_Br₂_eV": {"r²SCAN+rVV10": 10.31, "HSE06+D3(BJ)": 9.84, "rev-vdW-DF2": 9.8, "RPBE+D3(0)": 10.36}}, "agreement": {"barrier_from_above": "The 4 functionals span 0.59 eV (6% of r²SCAN+rVV10's value), and agree on the sign.", "binding_energy": "The 4 functionals span 0.13 eV (19% of r²SCAN+rVV10's value), and agree on the sign.", "top_over_the_free_atom": "The 4 functionals span 0.68 eV (7% of r²SCAN+rVV10's value), and agree on the sign."}, "the_guest's_vibrations_per_cm": {"about": "Harmonic, and negative where imaginary. The sheet is held still, so the top's lowest, which is taken as the one along the path, can be real. Those under about 100, or 200 for H, are within the noise.", "at_the_landing_from_above": [-18, 24, 94], "at_the_top": [140, 202, 345]}, "what_zero_point_energy_would_add_to_the_barrier_eV": 0.02, "rates": {"about": "Passages a second of an atom at the upper landing, by harmonic transition-state theory with no tunnelling: the prefactor times exp(−barrier/kT). The prefactor has only the guest's own vibrations and zero-point energy, with the sheet held still and soft or imaginary modes taken as at least 50 cm⁻¹, so it's rough, by a factor of ten or more. It leaves out getting away on the far side, and the atom's leaving, pairing or etching the sheet by easier ways.", "at_25_C": {"log10_of_the_prefactor_per_s": 10.9, "log10_of_the_rate_per_s": {"r²SCAN+rVV10": -155.4, "HSE06+D3(BJ)": -147.9, "rev-vdW-DF2": -147.4, "RPBE+D3(0)": -157.4}, "spread_in_decades": 10.0}, "at_400_C": {"log10_of_the_prefactor_per_s": 11.0, "log10_of_the_rate_per_s": {"r²SCAN+rVV10": -62.7, "HSE06+D3(BJ)": -59.4, "rev-vdW-DF2": -59.2, "RPBE+D3(0)": -63.6}, "spread_in_decades": 4.4}}, "landing_from_above": {"height_A": 4.16, "nearest_neighbours_A": {"S": [2.65]}, "moment_in_the_guest's_paw_sphere_muB": 0.43, "guest_bader_charge_e": -0.25, "largest_move_of_a_sheet_atom_A": 0.04, "cell_moment_muB": {"r²SCAN+rVV10": 1.0, "HSE06+D3(BJ)": 1.0, "rev-vdW-DF2": 1.0, "RPBE+D3(0)": 1.0}, "gap_between_the_cells_levels_at_Γ_eV": {"r²SCAN+rVV10": 0.77, "HSE06+D3(BJ)": 1.28}}, "top_of_the_path": {"height_A": 0.03, "nearest_neighbours_A": {"W": [2.31, 2.54, 2.54]}, "moment_in_the_guest's_paw_sphere_muB": 0.02, "guest_bader_charge_e": -0.38, "largest_move_of_a_sheet_atom_A": 1.38, "sheet_bonds_opened": ["S–W from 2.41 to 4.52 Å", "S–W from 2.41 to 4.48 Å"], "sheet_bonds_made": ["S–W from 3.98 to 2.62 Å", "S–W from 3.98 to 2.63 Å"], "cell_moment_muB": {"r²SCAN+rVV10": 1.0, "HSE06+D3(BJ)": 1.0, "rev-vdW-DF2": 1.0, "RPBE+D3(0)": 1.0}, "gap_between_the_cells_levels_at_Γ_eV": {"r²SCAN+rVV10": 0.24, "HSE06+D3(BJ)": 0.62}, "energy_of_deforming_the_sheet_alone_eV": 9.56}, "path": {"about": "From above to below, in r²SCAN+rVV10 on the quicker settings and the coarser mesh. Energies count from the landing from above, and the images' include the smearing's entropy. Images are only roughly relaxed, on springs, and can lie a few per cent over a saddle. Of two humps in a hop that mirror each other only one was climbed.", "steps": [{"minimum_eV": 0.0, "height_A": 4.16, "nearest_neighbours_A": {"S": [2.65]}}, {"hop": "climbed", "top_eV": 9.52, "images_height_A": [4.16, 4.09, 4.11, 4.09, 4.01, 3.65, 3.06, 2.36, 1.78, 1.54, 0.73, 0.03, -0.65, -1.35, -1.97, -2.25, -2.92, -3.52, -3.97, -4.07, -4.11, -4.09, -4.16], "images_eV": [0.0, 0.04, 0.18, 0.11, 0.03, 0.59, 3.28, 4.72, 7.76, 9.34, 9.35, 9.52, 9.38, 9.33, 8.13, 5.25, 3.7, 1.09, 0.06, 0.11, 0.18, 0.04, 0.0], "images_cell_moment_muB": [1.0, 1.0, 1.0, 1.0, 1.0, 1.0, 1.0, 1.0, 1.0, 1.0, 1.0, 1.0, 1.0, 1.0, 1.0, 1.0, 1.0, 1.0, 1.0, 1.0, 1.0, 1.0, 1.0], "its_dips_relaxed": [{"minimum_eV": 0.0, "height_A": 4.14, "nearest_neighbours_A": {"S": [2.65]}}, {"minimum_eV": 0.0, "height_A": -4.16, "nearest_neighbours_A": {"S": [2.65]}}]}, {"minimum_eV": 0.0, "height_A": -4.16, "nearest_neighbours_A": {"S": [2.65]}}], "higher_paths_tops_eV": [10.05, 11.6]}, "structures": {"about": "Cartesian positions in Å, from r²SCAN+rVV10, of the guest and then of 24 of the sheet's atoms about its way.", "cell": [[14.286, 8.248, 0.0], [-14.286, 8.248, 0.0], [0.0, 0.0, 17.0]], "empty": ["W 3.17 1.83 0.00", "S -3.17 3.67 1.56", "S -3.17 3.67 -1.56", "W 0.00 1.83 0.00", "S 1.59 0.92 1.56", "S 1.59 0.92 -1.56", "W -1.59 4.58 0.00", "S 0.00 3.67 1.56", "S 0.00 3.67 -1.56", "W 1.59 4.58 0.00", "W 0.00 -3.67 0.00", "W -1.59 -0.92 0.00", "S 0.00 -1.83 1.56", "S 0.00 -1.83 -1.56", "W 1.59 -0.92 0.00", "S 3.17 -1.83 1.56", "S 3.17 -1.83 -1.56", "S -3.17 -1.83 1.56", "S -3.17 -1.83 -1.56", "S -4.76 0.92 1.56", "S -4.76 0.92 -1.56", "W -3.17 1.83 0.00", "S -1.59 0.92 1.56", "S -1.59 0.92 -1.56"], "landing_from_above": ["Br -1.46 0.87 4.16", "W 3.18 1.83 0.00", "S -3.17 3.67 1.56", "S -3.18 3.67 -1.56", "W 0.01 1.84 0.00", "S 1.59 0.92 1.56", "S 1.59 0.92 -1.56", "W -1.59 4.58 0.00", "S 0.00 3.67 1.56", "S 0.00 3.67 -1.56", "W 1.59 4.58 0.00", "W 0.00 -3.67 0.00", "W -1.59 -0.92 0.00", "S 0.00 -1.84 1.56", "S 0.00 -1.83 -1.56", "W 1.59 -0.92 0.00", "S 3.17 -1.83 1.56", "S 3.18 -1.83 -1.56", "S -3.18 -1.83 1.56", "S -3.18 -1.83 -1.56", "S -4.76 0.92 1.56", "S -4.77 0.92 -1.56", "W -3.18 1.84 0.00", "S -1.59 0.92 1.52", "S -1.59 0.92 -1.57"], "top_of_the_path": ["Br -0.81 1.37 0.04", "W 3.53 1.61 0.00", "S -3.10 3.59 1.52", "S -3.09 3.59 -1.50", "W 1.20 2.52 0.01", "S 1.89 0.81 1.60", "S 1.88 0.81 -1.59", "W -1.57 4.74 0.00", "S 0.06 3.98 1.60", "S 0.06 3.97 -1.59", "W 1.58 5.00 0.00", "W -0.03 -3.60 0.00", "W -1.83 -0.96 0.01", "S -0.03 -1.73 1.52", "S -0.03 -1.72 -1.51", "W 1.74 -0.98 0.00", "S 3.28 -1.88 1.58", "S 3.28 -1.88 -1.58", "S -3.35 -1.96 1.55", "S -3.34 -1.96 -1.55", "S -4.96 0.83 1.55", "S -4.95 0.83 -1.55", "W -3.33 1.64 0.01", "S -2.32 0.49 2.00", "S -2.29 0.51 -1.96"]}, "run_times": ["r²SCAN+rVV10 relaxations of the perfect sheet's unit in VASP, at eight lattice constants (3 atoms): 508 s on 32 vCPUs (AMD EPYC).", "r²SCAN+rVV10 relaxation in VASP, with any trials of other spin states, 13 runs (81 to 82 atoms): 286 to 5,274 s each on 32 vCPUs (AMD EPYC, Intel Xeon).", "a search for resting places and paths, by the learned potential PET-MAD-S 1.6 (82 atoms): 911 s on 8 vCPUs (Intel Xeon).", "r²SCAN+rVV10 relaxation of one image across its path, in VASP, 65 runs (82 atoms): 1,074 to 12,764 s each on 16 vCPUs (AMD EPYC, Intel Xeon).", "r²SCAN+rVV10 search for a saddle in VASP, with the guest's vibrations and any trials of other spin states there, 4 runs (82 atoms): 2,701 to 12,604 s each on 32 vCPUs (AMD EPYC, Intel Xeon).", "single points in VASP, with any trials of other spin states, by r²SCAN+rVV10, rev-vdW-DF2, RPBE+D3(0), 3 runs (81 to 82 atoms): 3,449 to 19,338 s each on 16 vCPUs (AMD EPYC, Intel Xeon).", "single points in VASP, with any trials of other spin states, by r²SCAN+rVV10, HSE06+D3(BJ), 3 runs (81 to 82 atoms): 1,791 to 5,642 s each on 32 vCPUs (AMD EPYC, Intel Xeon).", "single points in VASP, with any trials of other spin states, by r²SCAN+rVV10 (81 atoms): 3,277 s on 16 vCPUs (Intel Xeon).", "the guest's vibrations by finite differences, in r²SCAN+rVV10, in VASP (82 atoms): 3,245 s on 16 vCPUs (Intel Xeon).", "single points in VASP, with any trials of other spin states, by r²SCAN+rVV10, rev-vdW-DF2, RPBE+D3(0), 2 runs (1 to 2 atoms): 231 to 822 s each on 8 vCPUs (AMD EPYC).", "single points in VASP, with any trials of other spin states, by r²SCAN+rVV10, HSE06+D3(BJ), 2 runs (1 to 2 atoms): 212 to 534 s each on 8 vCPUs (AMD EPYC).", "single points in VASP, with any trials of other spin states, by r²SCAN+rVV10 (1 atoms): 458 s on 8 vCPUs (AMD EPYC).", "r²SCAN+rVV10 relaxation in VASP, with any trials of other spin states (2 atoms): 178 s on 8 vCPUs (AMD EPYC)."]}